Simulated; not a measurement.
{"formula": "Ba2Si5N8", "space_group": "Pmn2_1", "property": "self-trapping of a carrier as a small polaron", "of": {"carrier": "electron"}, "method": {"name": "r²SCAN supercell at one k-point, searched from several distortions in PBEsol, with the carrier's self-interaction avoided by taking its energy from an orbital of the distorted, neutral cell and its forces from a run with a twentieth of it", "program": "VASP 6.6.1, with our DFT code for the permittivities", "known_error": "In 34 cases in oxides and halides, of which only three were free holes, it agreed with measurement on whether a carrier traps itself."}, "notes": ["A starting distortion around a single atom was calculated for Ba, and for no other element.", "Only a few of the crystal's bonds and sites were distorted, so a trap elsewhere isn't ruled out.", "The remaining notes are on the crystal's structure and ground state.", "The gap in r²SCAN is typically 20 to 30% too narrow, by our tests."], "values": {"trapping_energy_eV": 0.0}, "structure": {"cell": {"a": 5.784, "b": 6.968, "c": 9.387}, "sites": [["Ba", "2a", 0, 0.1201, 0], ["Ba", "2a", 0, 0.1442, 0.3676], ["Si", "2a", 0, 0.5804, 0.9072], ["Si", "2a", 0, 0.6001, 0.4712], ["Si", "2a", 0, 0.9475, 0.6903], ["Si", "4b", 0.2493, 0.6639, 0.1887], ["N", "2a", 0, 0.4235, 0.6031], ["N", "2a", 0, 0.5818, 0.0973], ["N", "2a", 0, 0.8014, 0.8386], ["N", "2a", 0, 0.8242, 0.5327], ["N", "4b", 0.2383, 0.0947, 0.6982], ["N", "4b", 0.2469, 0.554, 0.3611]], "relaxed_in": "r²SCAN", "starting_structure": "a calculated one from the Materials Project"}, "ground_state": {"method": "r²SCAN", "program": "our DFT code", "energy_above_hull_meV_per_atom": 0, "magnetic_order": "none"}, "notes_on_the_results": {"notes": ["The supercell has 120 atoms, and its images lie 11.7 Å apart. In that cell, at one mean-value k-point, away from Γ, VASP relaxed three starting distortions with PBEsol, in which none bound the electron, and then the likeliest of them with r²SCAN. In r²SCAN, at that k-point, the undistorted cell's lowest empty orbital is 85% on Ba and 11% on N, counting only what lies within spheres about the atoms, which would miss much of it if it is s-like.", "No self-trapped electron was found. From the likeliest starting structure it spread too far to count as localised in both functionals, even when the forces that it exerts on the atoms were artificially increased. So the trapping energy is given as 0. A large polaron, wider than the cell, isn't ruled out."]}, "run_times": {"this_property": ["Our DFT code, r²SCAN single point (30 atoms, 24 k-points): 14 s on 4 vCPUs (AMD EPYC).", "Our DFT code, r²SCAN DFPT Γ-point phonons, permittivity and Born charges with their ground state (30 atoms, 24 k-points, further k-points of its own for the field's response): 82 s on 16 vCPUs (AMD EPYC).", "pydefect, finite-size charge corrections, 4 runs: 4 to 5 s each on 4 vCPUs (AMD EPYC), summing to 17 s."]}}